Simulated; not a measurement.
{"material": "amorphous SiO₂/largely crystalline HfO₂ with an oxide layer of 75% Zr and 25% B", "family": "dipole layers between amorphous silica and largely crystalline hafnia", "design": {"dopant": "B", "codopant": "Zr", "share": 75}, "added_cations_1e14_per_cm2": {"B": 1.81, "Zr": 5.44}, "method": "Learned potentials made this structure. NEP89 quenched the two films, and PET-MAD relaxed them, and then, with every mass set to 25 u, melted the middle of the stack at 5000 K, held it at 3200 K for 4.5 ps, cooled it to 1400 K in 9 ps and then to 100 K, and relaxed it. r²SCAN at 500 eV (PAW, Γ point, dipole correction) then relaxed it for up to 12 steps, towards 0.12 eV/Å. Atoms tagged 0 stayed where the potentials put them, and those tagged 2 moved as one body. The undoped stacks' and crystalline oxides' values were calculated beforehand in the DFT code, with the same PAW files. A threshold shift is the vacuum step of a blank, which is the same stack with a layer of HfO₂, less this stack's.", "check_against_measurements": "This method missed its check: for six elements, differences between mean shifts were 0.32 V off, where 0.25 was allowed and predicting no change gives 0.44. That supports a large change's direction, and not its size. The other quantities are unchecked. No measured shift was compared for B. No measured shift was compared for Zr.", "limits": "There is no silicon channel, gate metal or fixed charge, and the layer was put at the interface by hand. The potentials have no explicit long-range electrostatics. PET-MAD's energies favour large dipoles more than r²SCAN's do, so it probably exaggerates differences between layers. The slab's free faces can set its gap. The melt's height is fixed by an assumed volume for each oxide, which the added thickness mostly repeats.", "note": "This is one small glass. Its step scatters from glass to glass by 0.6 to 1.2 V, depending on the layer, so only the mean of many is a prediction. A state's shares are as the DFT code divides it among the atoms, and another division would give other shares.", "zero_of_the_shifts": "The blank only adds HfO₂ to HfO₂, which should shift nothing, yet its vacuum step lies 0.26 ± 0.05 V from that of the stack with no layer, for an unknown cause. So the zero of these shifts is unsure by about that much, and those from the blank were mostly more negative than the measured ones. This layer's mean shift is negative from the blank and positive from the stack with no layer, so the calculation doesn't show which way it moves a threshold.", "threshold_shift_of_all_cells_V": {"mean": -0.106, "standard_error": 0.074, "cells": 128, "mean_from_the_stack_with_no_layer": 0.158}, "r2SCAN": {"vacuum_step_hafnia_less_silica_eV": -0.932, "slab_gap_eV": 4.134, "highest_filled_state_shares": {"O": 0.95, "Si": 0.0, "Hf": 0.05, "B": 0.0, "Zr": 0.0}, "lowest_empty_state_shares": {"O": 0.29, "Si": 0.03, "Hf": 0.01, "B": 0.0, "Zr": 0.67}, "threshold_shift_V": -0.593, "largest_force_left_eV_per_angstrom": 0.098, "dopants": {"B": {"effective_coordination_number": 2.97, "oxygen_bond_angstrom": 1.375, "share_of_its_oxygens_on_Si": 0.17, "share_of_its_oxygens_on_Hf": 0.5}, "Zr": {"effective_coordination_number": 5.13, "oxygen_bond_angstrom": 2.064, "share_of_its_oxygens_on_Si": 0.35, "share_of_its_oxygens_on_Hf": 0.62}}, "Si_O_Si_bridges": 41, "oxygens_on_one_Si": 14, "O_O_bonds": 0}, "structure_from_the_learned_potentials": {"cell_angstrom": [10.5, 10.5, 29.0], "elements": "O Si Si O O O Si O O O O Si O Si Si O Si Si O O O Si Si O O O O O O O O O Si O O O Si Si O O O Si O O O O Si O Si O Si O O O O Si O O Si Si O O Si Si O O Si O Si O O O Hf O O Hf O O Hf O O O Hf Hf Hf O O Hf O O Hf O O Hf O O O Hf O O O O O O Hf Hf O O O O O O O O O O O Hf Hf O O O O O O Hf Hf O O Hf O O Hf Hf Hf O O O O Hf O Hf Hf Hf O O B Zr Zr O O B O O Zr O O O O O Zr Zr Zr O O O O", "tags": "11011110011110101111101110110111100101000000001100000110011111001001000012212211222112212211122211111112211121121222122111212212221122222111122111111111111111111111111", "positions_angstrom": [[1.501, 2.608, 9.692], [1.554, 8.001, 9.361], [0.545, 3.571, 8.79], [1.151, 3.328, 12.3], [10.426, 4.61, 9.828], [8.7, 3.512, 11.674], [4.976, 1.659, 11.501], [4.433, 6.752, 5.203], [5.133, 9.379, 5.699], [6.16, 8.195, 12.463], [4.852, 5.51, 9.482], [9.922, 6.007, 10.46], [7.794, 6.185, 17.342], [8.955, 9.348, 6.839], [4.912, 9.202, 11.892], [5.259, 4.156, 5.259], [10.132, 9.482, 14.28], [6.257, 8.021, 14.158], [9.964, 8.022, 14.917], [5.28, 1.254, 9.978], [9.96, 5.868, 12.047], [8.358, 6.497, 8.093], [0.735, 10.014, 11.401], [5.73, 4.683, 13.226], [3.59, 2.507, 11.527], [4.256, 7.725, 7.64], [8.534, 6.395, 9.702], [9.813, 10.255, 10.639], [6.817, 6.023, 8.017], [6.384, 2.404, 11.881], [7.508, 7.388, 14.824], [3.655, 8.488, 12.583], [5.771, 10.338, 9.381], [9.848, 2.943, 7.815], [9.446, 10.3, 8.053], [4.941, 0.269, 12.35], [4.066, 5.213, 5.637], [1.946, 2.381, 11.287], [5.896, 3.523, 7.669], [5.955, 1.586, 5.744], [10.474, 4.151, 5.526], [6.244, 3.152, 6.123], [1.408, 8.662, 7.876], [2.59, 8.597, 5.636], [10.284, 9.016, 5.914], [8.441, 7.936, 7.413], [2.086, 5.792, 14.461], [8.25, 1.713, 9.847], [6.064, 0.06, 6.357], [7.864, 3.404, 5.937], [1.165, 8.214, 6.343], [2.559, 4.74, 5.189], [1.379, 4.453, 7.692], [7.327, 9.898, 9.551], [0.422, 9.365, 12.851], [1.242, 4.994, 6.141], [0.971, 6.608, 6.172], [2.672, 6.809, 9.383], [7.567, 2.855, 10.801], [8.754, 0.196, 9.503], [1.555, 0.865, 11.647], [6.93, 4.034, 9.913], [9.262, 3.897, 6.601], [3.867, 6.323, 8.43], [1.754, 9.161, 10.455], [5.434, 0.229, 7.857], [4.122, 8.143, 6.042], [0.254, 7.244, 9.848], [6.134, 4.733, 8.73], [9.126, 5.378, 7.243], [7.634, 10.082, 6.2], [3.843, 5.244, 7.236], [0.285, 0.853, 17.015], [5.549, 7.7, 21.994], [5.547, 10.423, 21.801], [7.461, 2.349, 18.204], [9.048, 7.699, 21.993], [7.3, 5.213, 23.755], [1.208, 4.346, 16.891], [10.198, 5.665, 17.298], [9.051, 10.422, 21.801], [0.298, 2.772, 23.805], [9.048, 3.92, 23.382], [8.984, 5.549, 19.184], [5.262, 0.702, 15.712], [3.797, 5.214, 23.756], [9.046, 2.449, 21.993], [1.803, 9.701, 19.74], [3.797, 8.022, 23.808], [7.298, 2.772, 23.811], [8.757, 10.157, 19.724], [3.463, 0.223, 15.129], [2.15, 7.321, 14.933], [9.05, 9.169, 23.384], [0.299, 8.021, 23.807], [0.299, 10.464, 23.758], [6.146, 5.04, 15.992], [2.014, 5.634, 19.689], [1.881, 0.423, 18.138], [3.974, 6.449, 20.161], [7.215, 6.022, 20.088], [7.093, 9.174, 19.497], [0.682, 1.252, 20.179], [0.297, 5.214, 23.756], [2.049, 3.919, 23.382], [3.499, 8.774, 14.729], [0.314, 2.67, 16.43], [5.666, 9.404, 14.728], [7.298, 10.462, 23.758], [3.812, 1.198, 20.161], [8.592, 3.688, 19.076], [9.05, 5.173, 21.798], [3.517, 3.979, 19.951], [2.049, 10.422, 21.801], [5.549, 5.174, 21.8], [5.549, 2.448, 21.995], [1.994, 7.741, 18.98], [5.549, 3.92, 23.382], [7.298, 6.584, 22.282], [0.142, 6.262, 20.178], [5.432, 6.063, 17.93], [10.418, 9.157, 19.549], [2.049, 2.448, 21.993], [7.252, 1.227, 20.104], [3.798, 2.772, 23.808], [3.798, 1.333, 22.284], [5.383, 4.97, 19.791], [7.299, 8.021, 23.81], [2.047, 5.173, 21.799], [2.049, 9.169, 23.383], [7.709, 2.9, 16.395], [4.084, 8.56, 16.616], [0.297, 6.584, 22.281], [5.549, 9.17, 23.384], [0.297, 1.333, 22.283], [2.048, 7.7, 21.991], [3.798, 10.463, 23.759], [3.99, 9.194, 19.452], [8.993, 0.745, 17.994], [2.331, 2.383, 19.391], [0.542, 5.231, 14.72], [7.297, 1.334, 22.284], [3.798, 6.584, 22.282], [5.524, 10.458, 19.593], [2.8, 5.605, 13.015], [4.912, 7.056, 14.363], [6.524, 5.805, 17.05], [4.347, 4.107, 16.808], [9.137, 6.363, 15.568], [2.876, 2.895, 17.477], [2.828, 4.721, 15.472], [8.204, 1.079, 14.138], [8.724, 10.308, 14.064], [8.837, 2.266, 13.934], [9.948, 4.079, 13.051], [5.054, 2.725, 15.505], [0.466, 10.324, 15.388], [8.508, 4.832, 14.418], [5.826, 0.733, 17.692], [1.031, 3.996, 18.962], [4.654, 6.059, 12.615], [3.834, 7.569, 18.216], [6.971, 3.444, 14.63], [4.983, 9.182, 10.252], [5.737, 3.505, 18.426], [2.839, 5.614, 17.784], [6.862, 1.252, 14.476]]}, "structure_after_r2SCAN": {"cell_angstrom": [10.5, 10.5, 29.0], "elements": "O Si Si O O O Si O O O O Si O Si Si O Si Si O O O Si Si O O O O O O O O O Si O O O Si Si O O O Si O O O O Si O Si O Si O O O O Si O O Si Si O O Si Si O O Si O Si O O O Hf O O Hf O O Hf O O O Hf Hf Hf O O Hf O O Hf O O Hf O O O Hf O O O O O O Hf Hf O O O O O O O O O O O Hf Hf O O O O O O Hf Hf O O Hf O O Hf Hf Hf O O O O Hf O Hf Hf Hf O O B Zr Zr O O B O O Zr O O O O O Zr Zr Zr O O O O", "tags": "11011110011110101111101110110111100101000000001100000110011111001001000012212211222112212211122211111112211121121222122111212212221122222111122111111111111111111111111", "positions_angstrom": [[1.502, 2.615, 9.692], [1.568, 8.027, 9.366], [0.545, 3.571, 8.79], [1.22, 3.386, 12.29], [10.461, 4.656, 9.8], [8.792, 3.486, 11.589], [5.02, 1.721, 11.459], [4.433, 6.752, 5.203], [5.133, 9.379, 5.699], [6.175, 8.266, 12.365], [4.854, 5.516, 9.483], [9.942, 6.032, 10.459], [7.8, 6.288, 17.203], [8.955, 9.348, 6.839], [4.924, 9.265, 11.817], [5.259, 4.156, 5.259], [10.138, 9.565, 14.198], [6.266, 8.096, 14.06], [9.968, 8.126, 14.872], [5.354, 1.314, 9.945], [9.949, 5.87, 12.04], [8.358, 6.497, 8.093], [0.788, 10.075, 11.366], [5.756, 4.777, 13.101], [3.636, 2.565, 11.464], [4.256, 7.725, 7.64], [8.558, 6.419, 9.694], [9.868, 10.359, 10.614], [6.817, 6.023, 8.017], [6.428, 2.455, 11.862], [7.523, 7.442, 14.686], [3.664, 8.553, 12.488], [5.805, 10.377, 9.369], [9.848, 2.943, 7.815], [9.446, 10.3, 8.053], [4.97, 0.324, 12.29], [4.066, 5.213, 5.637], [1.989, 2.423, 11.278], [5.896, 3.523, 7.669], [5.955, 1.586, 5.744], [10.474, 4.151, 5.526], [6.244, 3.152, 6.123], [1.408, 8.662, 7.876], [2.59, 8.597, 5.636], [10.284, 9.016, 5.914], [8.441, 7.936, 7.413], [2.108, 5.883, 14.315], [8.231, 1.735, 9.773], [6.064, 0.06, 6.357], [7.864, 3.404, 5.937], [1.165, 8.214, 6.343], [2.559, 4.74, 5.189], [1.379, 4.453, 7.692], [7.35, 9.906, 9.569], [0.456, 9.396, 12.795], [1.242, 4.994, 6.141], [0.971, 6.608, 6.172], [2.678, 6.822, 9.383], [7.607, 2.877, 10.762], [8.768, 0.22, 9.494], [1.624, 0.907, 11.662], [6.956, 4.07, 9.906], [9.262, 3.897, 6.601], [3.867, 6.323, 8.43], [1.795, 9.232, 10.404], [5.434, 0.229, 7.857], [4.122, 8.143, 6.042], [0.274, 7.301, 9.915], [6.134, 4.733, 8.73], [9.126, 5.378, 7.243], [7.634, 10.082, 6.2], [3.843, 5.244, 7.236], [0.286, 0.962, 16.92], [5.561, 7.843, 21.845], [5.56, 10.566, 21.651], [7.466, 2.481, 18.076], [9.06, 7.842, 21.843], [7.312, 5.356, 23.606], [1.228, 4.453, 16.744], [10.208, 5.754, 17.179], [9.063, 10.566, 21.652], [0.31, 2.915, 23.656], [9.061, 4.063, 23.233], [9.001, 5.663, 19.06], [5.26, 0.801, 15.584], [3.81, 5.357, 23.606], [9.059, 2.592, 21.843], [1.84, 9.848, 19.586], [3.81, 8.165, 23.658], [7.31, 2.915, 23.662], [8.774, 10.303, 19.577], [3.483, 0.32, 14.965], [2.157, 7.407, 14.8], [9.062, 9.312, 23.235], [0.311, 8.164, 23.658], [0.312, 10.607, 23.609], [6.15, 5.15, 15.851], [2.021, 5.771, 19.539], [1.928, 0.575, 17.993], [3.991, 6.59, 20.014], [7.23, 6.164, 19.944], [7.115, 9.325, 19.339], [0.693, 1.392, 20.022], [0.31, 5.357, 23.606], [2.061, 4.062, 23.233], [3.501, 8.862, 14.614], [0.347, 2.764, 16.308], [5.694, 9.482, 14.632], [7.31, 10.605, 23.609], [3.821, 1.332, 20.018], [8.601, 3.807, 18.96], [9.062, 5.316, 21.649], [3.533, 4.125, 19.792], [2.062, 10.565, 21.652], [5.561, 5.317, 21.65], [5.561, 2.592, 21.846], [2.011, 7.874, 18.844], [5.561, 4.063, 23.233], [7.31, 6.728, 22.133], [0.152, 6.404, 20.031], [5.444, 6.199, 17.78], [10.446, 9.343, 19.311], [2.061, 2.591, 21.844], [7.26, 1.367, 19.966], [3.811, 2.916, 23.659], [3.81, 1.476, 22.134], [5.405, 5.12, 19.648], [7.311, 8.164, 23.66], [2.06, 5.316, 21.65], [2.061, 9.312, 23.234], [7.713, 3.03, 16.272], [4.105, 8.685, 16.488], [0.31, 6.727, 22.132], [5.562, 9.313, 23.235], [0.309, 1.476, 22.133], [2.06, 7.843, 21.842], [3.811, 10.606, 23.61], [4.012, 9.327, 19.293], [8.977, 0.894, 17.854], [2.345, 2.525, 19.243], [0.572, 5.315, 14.611], [7.31, 1.477, 22.135], [3.81, 6.728, 22.132], [5.535, 10.592, 19.452], [2.824, 5.708, 12.87], [4.918, 7.137, 14.251], [6.529, 5.92, 16.904], [4.355, 4.221, 16.671], [9.148, 6.442, 15.457], [2.89, 3.027, 17.338], [2.855, 4.818, 15.324], [8.224, 1.144, 14.039], [8.732, 10.372, 13.923], [8.889, 2.317, 13.864], [9.978, 4.071, 13.03], [5.054, 2.826, 15.375], [0.455, 10.441, 15.29], [8.528, 4.894, 14.322], [5.823, 0.87, 17.561], [1.049, 4.127, 18.823], [4.686, 6.15, 12.478], [3.84, 7.683, 18.078], [6.971, 3.54, 14.516], [4.968, 9.236, 10.188], [5.76, 3.648, 18.294], [2.849, 5.745, 17.629], [6.888, 1.331, 14.383]]}, "run_times": ["melt and quench of 2 cells with the learned potential PET-MAD, 64 runs (167 atoms): 2,121 to 6,222 s each on 4 vCPUs (AMD EPYC, Intel Xeon).", "r²SCAN relaxation, 128 runs (167 atoms): 126 to 1,137 s each on 16 vCPUs (AMD EPYC, Intel Xeon).", "HSE06 single point, 4 runs (167 atoms): 639 to 1,405 s each on 16 vCPUs (AMD EPYC, Intel Xeon)."]}